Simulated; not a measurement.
{"formula": "TiB", "space_group": "Pnma", "property": "relaxed structure and ground state", "method": {"name": "r²SCAN+D4", "program": "dft", "in_general": "The crystal is relaxed with density functional theory in a plane-wave PAW code, using r²SCAN+D4, with spin. That is r²SCAN, a meta-GGA functional, with the D4 correction for dispersion forces. DFT starts from a learned potential's guess (PET-MAD or PET-OMat) where that lies near the starting structure, and from the starting structure too where the guess goes far. A few collinear magnetic orders are tried wherever a moment survives, and the relaxation keeps the starting symmetry unless such an order lowers it. All this is at 0 K, for perfectly ordered crystals, without zero-point energy, spin–orbit coupling or a Hubbard U. D4 adds an attraction between pairs of atoms, whose strength goes by their elements, their numbers of neighbours and their estimated charges, and a term for triples. For many elements the pairs' strength can change abruptly with the number of neighbours, which put steps of up to 40 meV per atom in the energies of their measured crystals as we scaled the cells. Such steps turned up with Be, Na, Mg, K, Ca, Cr, Mn, Fe, Co, Ni, Rb, Sr, Tc, Ru, Pd, In, Sn, Cs, Ba, Eu, Re, Os, Tl and Pb, though seldom with some of them. Smaller ones, of up to about 7 meV per atom, also turned up with some of the other elements, most often Mo and W."}, "values": {"volume_Å3_per_atom": 10.5, "density_g_per_cm3": 4.64, "formation_energy_eV_per_atom": -0.93, "band_gap_eV": 0.0, "magnetic_order": "none"}, "structure": {"cell": {"a": 6.082, "b": 3.041, "c": 4.541}, "sites": [["Ti", "4c", 0.1777, 0.25, 0.1225], ["B", "4c", 0.0302, 0.25, 0.6]], "relaxed_in": "r²SCAN+D4", "starting_structure": "a measured one from the Crystallography Open Database", "before_relaxation": {"space_group": "Pnma", "cell": {"a": 6.12, "b": 3.06, "c": 4.56}, "sites": [["Ti", "4c", 0.177, 0.25, 0.123], ["B", "4c", 0.029, 0.25, 0.603]]}}, "measured": ["Measured at an unlisted temperature: a = 6.120 Å, b = 3.060 Å and c = 4.560 Å (Wyckoff, Crystal Structures, volume 1, 1963; COD 9008946). The relaxed volume is 1.6% smaller. In the measured cell, the relaxed fractional coordinates put every atom within 0.02 Å of its measured place."], "notes_on_the_results": {"notes": ["Relaxed TiB: space group Pnma, 8 atoms in the primitive cell, 10.50 Å³ per atom, 4.64 g/cm³", "Neighbours: Ti has 7 B at 2.34 to 2.54 Å and 10 Ti (6 at 2.87, 2 at 3.04 and 2 at 3.25 Å). B has 2 B at 1.81 Å (114° apart) and 7 Ti at 2.34 to 2.54 Å.", "Formation energy: −0.930 eV per atom, from ω-Ti (space group P6/mmm; r²SCAN+D4 puts this form 18 meV per atom lower than hcp Ti) and α-rhombohedral B (space group R-3m).", "Magnetism: no moments. No lower state came from starting with parallel spins.", "Band gap (r²SCAN+D4): none, so it is a metal. The density of states at the Fermi level, averaged over about 0.1 eV, is 0.45 per eV per atom."]}, "run_times": {"this_calculation": ["r²SCAN+D4 single point, 5 runs (8 atoms): from 4 s (360 k-points, light settings) to 7 s (1,008 k-points) on 4 vCPUs (AMD EPYC), summing to 30 s.", "r²SCAN+D4 relaxation (8 atoms, 432 k-points, 7 steps): 5 s on 16 vCPUs (AMD EPYC).", "r²SCAN+D4 single point with band energies (8 atoms, 540 k-points, bands at 420 k-points): 4 s on 16 vCPUs (AMD EPYC).", "Together these used 4.4 vCPU-minutes."]}}